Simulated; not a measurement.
{"formula": "Ba5Te4Se", "space_group": "Immm", "property": "refractive index and optical absorption", "method": {"name": "r²SCAN+rVV10 by independent particles, moved to HSE06's gap, without excitons, local fields, phonons or spin–orbit coupling", "program": "dft", "known_error": "In our tests on 54 crystals with direct gaps over 1.2 eV, it missed the refractive index measured below the gap by 3% on average, while Abbe numbers were about a quarter too high, and absorption near the edge was often only half the measured."}, "notes": ["If p, d or f levels of Te form a band edge, spin–orbit coupling mixes them, which can brighten a weak or forbidden transition, though not one that parity forbids.", "The onsets share the error of HSE06's gap. In our tests on 150 semiconductors to which it gave 1 to 4 eV, HSE06 missed the measured gap by 0.3 eV on average, and was up to about 1 eV too narrow in ionic ones.", "Coordinates of k are in the reciprocal axes of the conventional cell.", "The remaining notes are on the crystal's structure and ground state.", "The gap in r²SCAN+rVV10 is typically 20 to 30% too narrow, by our tests.", "With spin–orbit coupling a gap in r²SCAN+rVV10 is usually too narrow, so it needn't be nearer the real one than the gap without."], "caution": "Some of these results are doubtful; see the notes after them.", "values": {"refractive_index_at_long_wavelengths": 2.31, "electronic_permittivity": 5.33, "refractive_index_at_589_nm": 2.51, "birefringence_at_long_wavelengths": 0.003, "birefringence_at_589_nm": 0.004, "abbe_number": null, "onset_of_direct_absorption_at_1_per_μm_eV": 2.68, "onset_above_band_gap_eV": 0.35, "onset_of_direct_absorption_at_10_per_μm_eV": 2.9, "direct_absorption_at_589_nm_per_μm": 0, "efficiency_of_an_ideal_solar_cell_0.5_μm_thick_by_direct_absorption_percent": 7.9}, "structure": {"cell": {"a": 4.894, "b": 6.948, "c": 24.544}, "sites": [["Ba", "2a", 0, 0, 0], ["Ba", "4i", 0, 0, 0.2014], ["Ba", "4i", 0, 0, 0.4066], ["Te", "4j", 0.5, 0, 0.0997], ["Te", "4j", 0.5, 0, 0.3032], ["Se", "2d", 0.5, 0, 0.5]], "relaxed_in": "r²SCAN+rVV10", "starting_structure": "a calculated one from the Alexandria database"}, "ground_state": {"method": "r²SCAN+rVV10", "program": "dft", "energy_above_hull_meV_per_atom": 12, "magnetic_order": "none"}, "notes_on_the_results": {"notes": ["Every transition is moved up by 0.41 eV, which makes the least direct gap 2.44 eV, as in HSE06. The band gap in HSE06 is 2.33 eV, and without phonons nothing is absorbed between the two.", "The transition across r²SCAN+rVV10's least direct gap, at the zone-boundary point k = (0, 0, 1), is forbidden or nearly so: its Kane energy 2|p|²/m is under 0.01 eV. The first transition at that point whose mean Kane energy is 1 eV or more lies 0.26 eV higher.", "The polarisations' onsets lie close together: their spread, from where one reaches 1 per μm to where all do, is 0.04 eV.", "Up to 9 eV, the mean ε₂, smoothed, has a peak of 8.2 at 6.0 eV.", "The mean index rises by 0.2451 from 656 to 486 nm, for an Abbe number of 6.2, which doesn't count, since the crystal absorbs at or near those wavelengths.", "Sunlight (AM1.5G) offers 8.5 mA/cm² above the band gap of 2.33 eV, of which a film 500 nm thick on a mirror, with no reflection at its front, absorbs 4.3 by direct transitions. With only the radiative loss of a perfect absorber with that gap, a film's efficiency would be 7.9%.", "Spin–orbit coupling, which is left out, narrows the least direct gap by 0.19 eV, and may move the onsets by as much."]}, "run_times": {"this_property": ["HSE06 single point with band energies (10 atoms, 25 k-points, bands at 4 k-points): 31 s on 16 vCPUs (AMD EPYC).", "r²SCAN+rVV10 single point with independent-particle optics, 2 runs (10 atoms, 40 k-points): 41 s (1 k-point for the optics, 48 empty bands) and 12 min (95 empty bands) on 4 vCPUs (AMD EPYC).", "Together these used 59 vCPU-minutes."]}}